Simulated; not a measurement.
{"formula": "K2PaTe3O12", "space_group": "R-3m", "property": "orbital make-up of the electronic states", "method": {"name": "r²SCAN, with Löwdin's projections of the states", "program": "our DFT code", "known_error": "In our tests on 61 crystals, our DFT code and VASP agreed within 0.05 eV on a centre and 1 point on a share nine times in ten, but another choice of orbitals often changes a share by 10 to 60% of itself, and typically moves a centre by 0.1 eV, or by 0.3 for an early metal's d and 0.7 for a metal's p."}, "notes": ["Our DFT code projects the states on free atoms' orbitals, made orthogonal by Löwdin's method, and our own script averages over energy, so counts and shares are approximate.", "A shell's centre is the mean energy of the middle 80% of its filled states, over all its element's atoms, and its marks are the means around their 10% and 90% points. Its count includes its share of the bonds, so a formally empty shell has one too.", "What a shell has below the lowest energy that is counted, as in the 2s bands of N, O and F, is left out, so its count can be short.", "Energies are from the Fermi level, and states are counted down to −12 eV, or −17 for K 3p and Te 5s. A shell may have gaps between its marks, so its centre is a mean and needn't be a level. Weight in a distant band can pull a mark far out, and the centre too.", "In reality the 5f states of Pa are much changed by spin–orbit coupling and by correlation, which are left out, so their figures are only a rough guide.", "Densities of states are of both spins, and are converged to about 5%, except beside narrow peaks and in dips. Those at the Fermi level are averaged over about 0.1 eV, so beside a steep edge they take in its tail.", "The empty d shell of K isn't projected on, though those of Ca, Sr and Ba are. So the other atoms' figures take in part of that weight, and can read up to about a fifth higher than they would beside one of those three.", "The rest of the states lies in shells that aren't named, such as most elements' outer s, or in no orbital, as between the atoms. Most metals' empty p shells aren't projected on, so their neighbours' counts and shares take in part of that weight.", "The d shell of Pa is wide enough to take in part of the neighbours' states, so its weight in the filled states and at the Fermi level can be too high.", "These states are calculated without spin–orbit coupling, which would split Te 5p.", "The remaining notes are on the crystal's structure and ground state.", "Few compounds of Pa have been made, so a missing competing phase is likelier than usual."], "caution": "The crystal's structure or ground state is in some doubt; see the notes after the results.", "values": {"filled_shells": {"K 3p": {"electrons_per_atom": 6.0, "centre_eV": -14.68, "lower_mark_eV": -14.7, "upper_mark_eV": -14.6}, "Pa 6d": {"electrons_per_atom": 1.6, "centre_eV": -5.48, "lower_mark_eV": -7.9, "upper_mark_eV": -3.7}, "Pa 5f": {"electrons_per_atom": 1.5, "centre_eV": -4.12, "lower_mark_eV": -6.5, "upper_mark_eV": -1.8}, "Te 5s": {"electrons_per_atom": 0.8, "centre_eV": -11.13, "lower_mark_eV": -13.5, "upper_mark_eV": -1.9}, "Te 5p": {"electrons_per_atom": 1.2, "centre_eV": -7.9, "lower_mark_eV": -9.8, "upper_mark_eV": -5.6}, "O 2p": {"electrons_per_atom": 4.8, "centre_eV": -4.7, "lower_mark_eV": -7.8, "upper_mark_eV": -3.2}}, "states_at_the_fermi_level_per_eV_per_atom": 0.082, "mean_states_per_eV_per_atom_in_ranges_from_the_fermi_level": {"−1.5 to 0 eV": 0.037, "−0.3 to 0 eV": 0.083, "0 to 0.3 eV": 0.09, "0 to 1.5 eV": 0.2}, "shares_at_the_fermi_level_percent": {"O 2p": 37, "Te 5s": 30, "Pa 5f": 13, "Te 5p": 3, "Pa 6d": 3, "the rest": 13}, "states_at_the_fermi_level_per_eV_per_atom_of_its_element": {"Pa 6d": 0.045, "Pa 5f": 0.2, "Te 5s": 0.15, "Te 5p": 0.016, "O 2p": 0.046}}, "structure": {"cell": {"a": 7.345, "c": 19.068}, "sites": [["K", "6c", 0, 0, 0.3969], ["Pa", "3a", 0, 0, 0], ["Te", "9d", 0.5, 0, 0.5], ["O", "18h", 0.1316, 0.8684, 0.1831], ["O", "18h", 0.1373, 0.8627, 0.9329]], "relaxed_in": "r²SCAN", "starting_structure": "a calculated one from the Alexandria database"}, "ground_state": {"method": "r²SCAN", "program": "our DFT code", "energy_above_hull_meV_per_atom": 41, "magnetic_order": "none"}, "notes_on_the_results": {"notes": ["Within 1.5 eV of the Fermi level the density of states, per eV and atom and averaged over about 0.1 eV, is highest (0.74) at +1.30 eV. It stays above half of that from +1.18 to +1.43 eV. Unaveraged, it is under 0.002, as in a gap or a very light band, from about −2.57 to −0.67 eV.", "The remaining notes are on the crystal's structure and ground state.", "The crystal lies 41 meV per atom above another structure of this formula, one built by analogy with a form of K₂ThTe₃O₁₂, in space group P2_1/m.", "The ground state's Fermi level lies about 0.7 eV above a gap of about 1.9 eV, with 1 electron between them for every 18 atoms.", "By the formula's charges, its Te has a partly filled s shell, so in the real crystal those ions may split into two valences and open a gap. In our tests BaBiO₃, SrBiO₃ and BiO₂ were metals with one Bi site, but had gaps in lower forms with two."]}, "run_times": {"this_property": ["Our DFT code, r²SCAN single point with density of states (18 atoms, 6×6×6 k-mesh, 11×11×11 k-mesh for the density of states): 44 s on 16 vCPUs (Intel Xeon)."]}}